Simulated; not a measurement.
{"formula": "Rb3(B12H12)I", "space_group": "R-3m", "property": "electronic permittivity and Born charges", "method": {"name": "HSE06 perturbation theory, with the ions held, on the structure from r²SCAN", "program": "dft", "known_error": "In our tests of HSE06 on 19 crystals without moments, the electronic permittivity was typically 2% from the measured one, and at worst 35% too low."}, "notes": ["The indices and the reflectance, at normal incidence, hold well below the gap and above the vibrations, and the polarisability is by Clausius and Mossotti's relation. A single permittivity is a mean over directions, and the single index and the reflectance follow from the mean electronic permittivity. The principal indices are listed lowest first, and the birefringence is their spread.", "Tensors have x along a and y in the plane of a and b, and a Born tensor is that of the atom at its site's listed position, with a row for each direction of the field. An element's sites are numbered in the structure's order.", "The structure's stability wasn't tested in HSE06.", "The values leave out spin–orbit coupling.", "The remaining notes are on the crystal's structure and ground state.", "The gap in r²SCAN is typically 20 to 30% too narrow, by our tests.", "With spin–orbit coupling a gap in r²SCAN is usually too narrow, so it needn't be nearer the real one than the gap without."], "caution": "Some of these results are doubtful; see the notes after them.", "structure": {"cell": {"a": 10.404, "c": 11.502}, "sites": [["Rb", "9d", 0.5, 0, 0.5], ["B", "18h", 0.0568, 0.9432, 0.3832], ["B", "18h", 0.0921, 0.9079, 0.5277], ["H", "18h", 0.0972, 0.9028, 0.3006], ["H", "18h", 0.1574, 0.8426, 0.5482], ["I", "3a", 0, 0, 0]], "relaxed_in": "r²SCAN", "starting_structure": "a calculated one from the Materials Project"}, "values": {"electronic_permittivity": 2.85, "refractive_index": 1.69, "principal_refractive_indices": [1.686, 1.69, 1.69], "birefringence": 0.004, "reflectance_below_the_gap": 0.066, "electronic_polarisability_Å3_per_formula_unit": 32.7, "electronic_permittivity_tensor": [[2.85, 0, 0], [0, 2.85, 0], [0, 0, 2.84]], "born_charges_e": [{"site": "Rb", "mean": 1.3, "tensor": [[1.25, 0, 0], [0, 1.36, 0.13], [0, 0.14, 1.29]]}, {"site": "B1", "mean": 0.04, "tensor": [[0.01, -0.08, -0.17], [-0.08, -0.08, 0.1], [-0.21, 0.12, 0.19]]}, {"site": "B2", "mean": 0.06, "tensor": [[0.26, -0.21, 0.08], [-0.21, 0.02, -0.05], [0.06, -0.04, -0.1]]}, {"site": "H1", "mean": -0.26, "tensor": [[-0.2, 0.04, 0.18], [0.04, -0.16, -0.1], [0.18, -0.11, -0.42]]}, {"site": "H2", "mean": -0.29, "tensor": [[-0.49, 0.21, -0.08], [0.21, -0.25, 0.05], [-0.07, 0.04, -0.14]]}, {"site": "I", "mean": -1.17, "tensor": [[-1.23, 0, 0], [0, -1.23, 0], [0, 0, -1.05]]}]}, "ground_state": {"method": "r²SCAN", "program": "dft", "energy_above_hull_meV_per_atom": 2, "magnetic_order": "none"}, "notes_on_the_results": {"notes": ["Those differ slightly, which adds to the error of any difference between the runs, and can by itself fail a check.", "The field's k-mesh was a little too coarse. So HSE06's response is corrected by two thirds of the change that r²SCAN shows from that mesh to a converged one, since HSE06's electronic permittivity changed by about that share in our tests. Uncorrected, the mean electronic permittivity is 2.84."]}, "run_times": {"this_property": ["HSE06 single point (28 atoms, 2×2×2 k-mesh): 8 s on 16 vCPUs (AMD EPYC).", "HSE06 DFPT permittivity and Born charges with their ground state (28 atoms, 2×2×2 k-mesh): 4.2 min on 16 vCPUs (AMD EPYC).", "r²SCAN DFPT permittivity and Born charges with their ground state (28 atoms, 2×2×2 k-mesh): 21 s on 16 vCPUs (AMD EPYC).", "r²SCAN DFPT permittivity and Born charges with their ground state (28 atoms, 32 k-points, further k-points of its own for the field's response): 22 s on 16 vCPUs (AMD EPYC).", "Together these used 80 vCPU-minutes."]}}